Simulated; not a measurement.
{"formula": "Pd3AuBi6Sb2", "space_group": "R-3", "property": "electric field gradients and quadrupole couplings", "method": {"name": "r²SCAN+rVV10", "program": "our DFT code", "known_error": "In our tests on 74 crystals, 83 quadrupole couplings of various elements lay typically 10% from the measured ones, and within 25% four times in five, though small ones can be far off."}, "notes": ["The gradients are for atoms at rest. Vzz is the tensor's principal value of largest size. A coupling is the size of eQVzz/h, for the isotope's tabulated quadrupole moment Q (Stone, IAEA, INDC(NDS)-0833, 2021, and for Bi arXiv:2503.19488). The gradients are calculated with harder PAW data than usual, which can change the gradients at elements other than Bi by about a tenth.", "Spin–orbit coupling is left out, which can move the gradients at and beside Au, Bi and Sb. In our tests it moved some heavy elements' by next to nothing, and Bi's in Bi₂Se₃ by over half.", "The gradient at Pd is what is left of large parts that cancel. In our repeats of gradients over 0.3 × 10²¹ V/m² that passed our other checks, our DFT code's and VASP's sizes differed by over a quarter at 3 of 36 sites of Pd and 12 of 55 of Pt."], "caution": "Some of these results are doubtful; see the notes after them.", "structure": {"cell": {"a": 9.386, "c": 11.961}, "sites": [["Pd", "9d", 0.5, 0, 0.5], ["Au", "3b", 0, 0, 0.5], ["Bi", "18f", 0.0104, 0.2601, 0.6279], ["Sb", "6c", 0, 0, 0.1232]], "relaxed_in": "r²SCAN+rVV10", "starting_structure": "a calculated one, made by putting other elements into a structure from the Materials Project or the Crystallography Open Database and relaxing it with the learned potential PET-OMat"}, "values": {"sites": {"Pd": {"Vzz_1e21_V_per_m2": -1.39, "asymmetry": 0.43, "isotope": "105Pd", "quadrupole_coupling_size_MHz": 22.1, "highest_NQR_line_MHz": 6.42}, "Au": {"Vzz_1e21_V_per_m2": null}, "Bi": {"Vzz_1e21_V_per_m2": -14.6, "asymmetry": 0.66, "Vzz_axis": "at 25° to its shortest bond (to Pd)", "isotope": "209Bi", "quadrupole_coupling_size_MHz": 149, "highest_NQR_line_MHz": 23.9}, "Sb": {"Vzz_1e21_V_per_m2": 8.14, "asymmetry": 0.0, "isotope": "121Sb", "quadrupole_coupling_size_MHz": 107, "highest_NQR_line_MHz": 32.1}}}, "ground_state": {"method": "r²SCAN+rVV10", "program": "our DFT code", "energy_above_hull_meV_per_atom": 26, "magnetic_order": "none"}, "notes_on_the_results": {"notes": ["In 10²¹ V/m², Vzz comes out as −0.93 (asymmetry 0.00) at Au. That isn't given as a value, since it changes much with the k-points.", "At Bi, a coarser mesh of k-points changes the gradient by 5%.", "By Löwdin's projections, Bi's p orbital along the axis of Vzz holds 1.10 electrons, and the two across it 1.03 each on average. These counts move charge from anions to cations, so they compare only between sites with like neighbours, and to about 0.03 electron. In our tests an imbalance of under 0.2 electron followed the gradient poorly.", "At Pd and Sb, a coarser mesh of k-points may change the gradient by up to a quarter, or by 0.04 × 10²¹ V/m² where it is small."]}, "run_times": {"this_property": ["Our DFT code, r²SCAN+rVV10 single point with electric field gradients, 2 runs (12 atoms, 800 eV cutoff): 46 s (324 k-points) and 63 s (686 k-points) on 16 vCPUs (AMD EPYC).", "Our DFT code, r²SCAN+rVV10 single point (12 atoms, 324 k-points): 20 s on 16 vCPUs (AMD EPYC).", "Together these used 34 vCPU-minutes."]}}